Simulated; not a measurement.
{"formula": "NaDySe2", "space_group": "R-3m", "property": "point defect", "of": {"defect": "Zr on Dy's site"}, "method": {"name": "DD-RSH-CAM supercell at one k-point, with the atoms held where r²SCAN+rVV10 left them after a search in PBEsol, and corrected for its size", "program": "VASP 6.6.1, with our DFT code for the band gap and the permittivities, and pydefect 0.10.1 for the correction", "known_error": "Seventeen donors' levels were 0.19 eV from measured ones on average, but the six deeper than 0.1 eV were 0.4 off and the worst 1.7."}, "notes": ["Charges from +1 to −3 were calculated, in a supercell of 48 atoms whose images lie 11.0 Å apart. There, at one mean-value k-point, away from Γ, VASP relaxed 18 defect structures with PBEsol, and then, with r²SCAN+rVV10, the best at each charge that the defect held. A relaxation stops, often at its first step in the second functional, once it is predicted to gain under 4 meV more in the first or 8 meV in the second, and that gain is counted. One that runs out of steps may have up to 50 meV left. The size correction (after Kumagai and Oba) uses a static permittivity of 8.8 to 15.2 by axis.", "Where Zr has a partly filled d or f shell, its levels are less sure, since its structures and spins come from semilocal functionals, and a hybrid too can misplace such a shell.", "Each charge's spin was chosen at a k-point that splits degenerate levels, and in PBEsol unless another came close there, so a higher one may be the true one. Only the nearest neighbours are listed, so longer bonds may be left out.", "The remaining notes are on the crystal's structure and ground state.", "Dy is calculated as trivalent, with its 4f electrons held in the core, so their moment and levels are left out. Its PAW file is pslibrary's, regenerated with an added f projector that was set by agreement with VASP.", "The gap in r²SCAN+rVV10 is usually too narrow, but the 4f levels that are left out, above all Pr's and Tb's, can really lie inside a wide gap, and make the real one narrower still."], "caution": "Some of these results are doubtful; see the notes after them.", "values": {"host_band_gap_eV": 3.1, "stable_charges": [1, 0, -1], "further_charges_may_be_stable": true, "transition_levels": [{"charges": "+1/0", "above_valence_band_eV": 2.38, "below_conduction_band_eV": 0.72}, {"charges": "0/-1", "above_valence_band_eV": 3.05, "below_conduction_band_eV": 0.05}]}, "structure": {"cell": {"a": 4.103, "c": 20.584}, "sites": [["Na", "3a", 0, 0, 0], ["Dy", "3b", 0, 0, 0.5], ["Se", "6c", 0, 0, 0.2442]], "relaxed_in": "r²SCAN+rVV10", "starting_structure": "a calculated one from the Materials Project"}, "ground_state": {"method": "r²SCAN+rVV10", "program": "our DFT code", "energy_above_hull_meV_per_atom": 0, "magnetic_order_without_4f_moments": "none"}, "notes_on_the_results": {"notes": ["VASP then ran DD-RSH-CAM on five of the defect's structures and on the perfect cell, with the atoms held. Those are the states that were stable in r²SCAN or might become so, with any other spin that lay lowest in PBEsol but that neither of the two could hold, and the hybrid hasn't tested any other charge. The valence-band top is the perfect cell's highest level, moved by r²SCAN's step from its k-point to the true top, and the gap of 3.1 eV is DD-RSH-CAM's by our DFT code. The 4f electrons of Dy are held in the core, so any band edge, level or trapping that they would bring is left out. DD-RSH-CAM's share of exact exchange falls from 100% at short range to 18% at long range, which is the inverse of the crystal's electronic permittivity, and is half way between at 0.4 Å.", "As the Fermi level rises through the gap, the defect's charge goes from +1 to 0, then −1. (+1/0) lies 2.38 eV above the valence-band top and 0.72 eV below the conduction-band bottom. (0/−1) lies 3.05 eV above the valence-band top and 0.05 eV below the conduction-band bottom.", "Counting from the valence-band top, the study from r²SCAN+rVV10's energies, in HSE06's gap of 2.6 eV, has (+1/0) at 1.92 eV. That puts (+1/0) 0.70 eV below HSE06's conduction-band bottom. That study's energy at a charge of 0 isn't plain r²SCAN's, whose self-interaction tends to spread a carrier. The trapped electron's energy is taken from its orbital, as calculated in the same structure without that carrier.", "At a charge of +1, it has 6 Se at 2.73 Å, where Dy had 6 Se at 2.86 Å. At a charge of 0, with one unpaired electron and 85% of the atoms' spin on one Zr, it has 6 Se at 2.76 to 2.80 Å, where Dy had 6 Se at 2.86 Å. At a charge of −1, with two unpaired electrons and 71% of the atoms' spin on one Zr, it has 6 Se at 2.81 to 2.85 Å, where Dy had 6 Se at 2.86 Å.", "With self-interaction taken out, the study in r²SCAN traps an electron 0.70 eV from the conduction-band bottom, at a charge of 0. Methods can differ by half an eV or more on such a carrier, even on one structure.", "No starting structure put a second electron into the first one's distortion, so a state with two may lie lower than any here, which would deepen its level or add one.", "The level (0/−1) lies so near the conduction-band bottom that the charge −1 may not be stable."]}, "run_times": {"this_property": ["Our DFT code, r²SCAN DFPT permittivity and Born charges with their ground state (4 atoms, 108 k-points, 864-point k-mesh for the field's response in a reduced basis, 1,176-point k-mesh for the sum of the electric susceptibility): 3.4 min on 4 vCPUs (AMD EPYC).", "Our DFT code, RPA@r²SCAN dielectric matrix at one q-point with its ground state (4 atoms, 4 k-points, 898 empty bands, 150 eV screening cutoff): 15 s on 16 vCPUs (Intel Xeon).", "Our DFT code, DD-RSH-CAM single point (4 atoms, 108 k-points): 21 s on 16 vCPUs (Intel Xeon).", "Our DFT code, r²SCAN single point, 2 runs (4 atoms): 6 s (108 k-points) and 8 s (400 k-points) on 4 vCPUs (AMD EPYC).", "Our DFT code, r²SCAN single point with band energies, 3 runs (4 atoms): from 6 s (108 k-points, bands at 8 k-points) to 7 s (196 k-points, bands at 4 k-points) on 4 vCPUs (AMD EPYC), summing to 20 s.", "Our DFT code, HSE06 single point (4 atoms, 108 k-points): 13 s on 16 vCPUs (AMD EPYC).", "Our DFT code, r²SCAN DFPT Γ-point phonons, permittivity and Born charges with their ground state (4 atoms, 108 k-points, 864-point k-mesh for the field's response in a reduced basis, 1,176-point k-mesh for the sum of the electric susceptibility): 4.5 min on 4 vCPUs (AMD EPYC).", "pydefect, finite-size charge corrections, 28 runs: 2 to 3 s each on 4 vCPUs, summing to 66 s.", "Its runs, timed or not, include those on the perfect crystal, and the semilocal search for the defect's structures."]}}